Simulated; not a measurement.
{"material": "amorphous Hf₈₀Ti₂₀ oxide", "nominal_atomic_percent": {"Hf": 26.67, "O": 66.67, "Ti": 6.67}, "how_its_cells_were_made": "The learned potential PET-MAD-S 1.6 cooled 6 melts of about 102 atoms (starting temperature 4200 to 4500 K) at 93 to 98 K/ps, with its pressure corrected to DFT's, to 45% of their starting temperature, and then to 300 K in a few ps. VASP, in r²SCAN+rVV10 without spin, then relaxed each glass's atoms and volume at 0 K. Springs kept the hot anions from pairing. So fast a quench leaves more disorder than a real glass has, and the composition may really crystallise or unmix.", "cell": "Number 1 of 6. One cell's values scatter about the glass's.", "atoms_in_the_cell": {"Hf": 27, "O": 68, "Ti": 7}, "structure": {"method": "A learned potential's quench, last relaxed in r²SCAN+rVV10 by our DFT code.", "cubic_cell_side_angstrom": 10.689, "positions_angstrom": {"Hf": [[6.86, 1.25, 2.19], [9.85, 1.79, 7.53], [3.41, 0.95, 2.38], [9.94, 7.54, 1.22], [5.13, 6.79, 0.2], [2.9, 1.59, 7.28], [2.35, 8.26, 2.23], [8.35, 3.38, 0.04], [1.62, 10.18, 10.2], [2.74, 3.82, 4.0], [8.98, 10.17, 4.12], [1.36, 0.15, 4.83], [0.82, 7.23, 4.98], [3.65, 3.12, 0.23], [10.46, 5.03, 2.92], [5.11, 10.18, 10.56], [6.67, 8.17, 2.83], [0.67, 4.46, 6.61], [8.26, 3.07, 4.93], [5.66, 4.53, 2.56], [4.47, 7.02, 5.02], [8.2, 6.66, 5.62], [7.37, 5.03, 8.22], [0.15, 2.03, 1.89], [5.99, 2.31, 7.82], [8.91, 0.15, 10.34], [3.62, 4.8, 8.08]], "O": [[1.7, 7.9, 6.79], [6.08, 8.51, 9.48], [5.65, 0.54, 8.75], [7.8, 2.27, 6.9], [5.14, 0.89, 3.53], [8.54, 8.7, 5.62], [2.6, 3.61, 6.51], [1.07, 1.21, 6.55], [2.12, 1.82, 1.1], [2.55, 10.06, 3.3], [3.21, 9.97, 0.81], [6.77, 3.97, 4.06], [6.8, 3.43, 9.43], [5.54, 4.43, 7.48], [4.03, 2.86, 8.84], [7.27, 10.08, 2.97], [0.08, 0.45, 0.42], [2.41, 0.82, 9.03], [7.72, 9.74, 8.28], [2.35, 1.82, 4.02], [8.82, 1.88, 9.36], [10.19, 10.6, 8.52], [9.12, 4.61, 9.19], [4.02, 6.58, 9.09], [4.24, 5.23, 3.99], [1.38, 3.85, 2.53], [4.01, 3.17, 2.43], [9.44, 0.31, 6.02], [9.61, 8.05, 8.24], [0.24, 9.13, 4.7], [8.81, 8.28, 2.75], [7.94, 1.35, 4.01], [9.29, 5.65, 1.46], [5.05, 8.87, 4.05], [7.12, 6.29, 9.96], [7.0, 0.15, 0.41], [10.1, 3.12, 5.91], [2.7, 7.55, 4.21], [1.53, 5.52, 8.19], [9.58, 3.29, 3.26], [0.44, 3.22, 8.3], [0.75, 6.96, 2.7], [8.81, 8.69, 10.62], [8.08, 4.81, 6.34], [3.18, 10.58, 5.91], [4.8, 4.74, 0.46], [6.26, 6.34, 1.94], [3.6, 6.21, 6.62], [0.86, 8.76, 0.97], [1.31, 5.12, 4.75], [2.23, 4.26, 10.19], [4.04, 9.41, 8.78], [0.14, 6.44, 10.07], [5.59, 8.68, 1.19], [4.83, 1.31, 0.85], [6.88, 3.22, 1.51], [1.74, 8.44, 9.12], [6.54, 6.89, 4.55], [4.74, 8.38, 6.68], [4.72, 1.83, 6.37], [8.8, 1.59, 1.27], [7.41, 7.01, 7.53], [10.45, 6.33, 6.64], [6.25, 10.38, 6.17], [10.44, 3.47, 0.44], [10.57, 0.61, 3.39], [3.48, 7.07, 1.25], [9.62, 6.19, 4.34]], "Ti": [[5.76, 9.58, 7.79], [4.86, 10.5, 5.04], [7.8, 7.84, 9.23], [9.17, 9.56, 7.22], [0.56, 7.19, 8.34], [3.3, 7.9, 7.88], [0.44, 4.55, 9.76]]}}, "density": {"method": "The volume that VASP's r²SCAN+rVV10 gave after the learned potential's quench.", "known_error": "It was 4% from the measured density (root mean square) in 45 oxide glasses and dense films.", "g_per_cm3": 8.49}, "thermal_conductivity": {"method": "Calculated by the harmonic theory of Allen and Feldman, in r²SCAN+rVV10 without spin, by our plane-wave PAW DFT code. That relaxed the cell's atoms again at its volume, to 0.003 eV/Å, and found its force constants by perturbation theory, at 500 eV and Γ. They were interpolated to 4×4×4 wavevectors, with the long-ranged forces of the Born charges. A mode's diffusivity sums its couplings to the others by the heat flux, and we gave that sum's delta function a Gaussian's standard deviation of 1.1 meV, which is four spacings of the lower half of the modes. The modes have Bose–Einstein statistics, and the structure is frozen at every temperature. Anharmonicity, the long free paths of sound waves, any electrons' heat and a film's interfaces are left out.", "known_error": "It usually reads low, and it failed its check on films. For about 55 bulk oxide glasses at room temperature, it gave a median 0.8 of the measured value, and 0.65 to 1.1 for eight in ten. About a quarter of those were measured as diffusivities, which we multiplied by our own heat capacities. For 19 oxide and nitride films the median was 0.8 too, but that range was 0.5 to 1.6, and it predicted the changes between one laboratory's films no better than assuming none. In–Zn and In–Ga–Zn oxides read 0.45 to 0.75, and no oxide of Hf or Zr could be checked. Other temperatures are nearly unchecked, and the cold values can be much lower still, as Si₃N₄'s was at 100 K.", "at_300_k_w_per_m_k": 0.899, "along_x_y_and_z_at_300_k_w_per_m_k": [0.925, 0.91, 0.862], "by_temperature_w_per_m_k": {"100 K": 0.433, "150 K": 0.603, "200 K": 0.734, "250 K": 0.83, "300 K": 0.899, "400 K": 0.986, "500 K": 1.04, "600 K": 1.06}}, "dielectric_response": {"method": "Perturbation theory in r²SCAN+rVV10 by our DFT code, on a shifted 2×2×2 mesh, with the ions' part from the harmonic modes at Γ. One soft mode can dominate that part in a cell.", "known_error": "These weren't themselves checked against measurements. In 356 oxide cells both constants were a median 2% above those of a method in VASP, whose static constant erred by about 25% against measured oxides. That one was 1.6 to 1.8 times too high for five of nine films with much La or Zr, and only 0.4 to 0.6 of the four highest measured constants, those of Nb₂O₅, SrTa₂O₆, LaLuO₃ and a bismuth borate.", "electronic_dielectric_constant": 4.68, "static_dielectric_constant": 22.5, "mean_born_charges_e": {"Hf": 5.17, "O": -2.55, "Ti": 4.77}}, "run_times": ["r²SCAN+rVV10 relaxation, perturbation theory with a field and Allen–Feldman sums in our DFT code (102 atoms): 836 s on 16 vCPUs (AMD EPYC)."]}